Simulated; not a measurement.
{"formula": "Cu3PuSe3", "space_group": "R-3", "property": "magnetic ground state among collinear orders", "method": {"name": "r²SCAN", "program": "dft", "known_error": "On compounds of Ce, Yb and the actinides in our tests, it told rightly whether a magnet has a net moment or is an antiferromagnet in 29 of 41, and gave moments to 30 of 43 that have no magnetic order."}, "notes": ["The moments are spins alone, and a site's is that within a sphere whose radius is about 0.4 of its atom's shortest bond.", "The values with spin–orbit coupling rest on a further run, with no atom moved and the spins started along c. All the others leave it out. A small change in an actinide's spin doesn't show that the coupling matters little.", "A partly filled 5f shell has several states in r²SCAN, and a calculation can end in one that is up to 0.1 eV per atom above the lowest, with another gap and another ranking of the magnetic orders.", "The moments on plutonium are the spins alone, without the orbital moment, which opposes the spin and is usually as large or larger. The real moments on plutonium, and their order, may be quite different, or they may vanish. With five 5f electrons plutonium's real moment is about 1 μB at most, and with six it is zero, so a larger spin here doesn't mean a larger real moment.", "r²SCAN puts the filled 5f levels of plutonium too high and the empty ones too low, so the real gap may be much wider than r²SCAN's."], "caution": "Some of these results are doubtful; see the notes after them.", "structure": {"cell": {"a": 7.009, "c": 20.133}, "sites": [["Cu", "18f", 0.0029, 0.351, 0.125], ["Pu", "6c", 0, 0, 0.3336], ["Se", "18f", 0.0013, 0.3248, 0.915]], "relaxed_in": "r²SCAN", "starting_structure": "a calculated one from the Alexandria database"}, "values": {"magnetic_order": "antiferromagnetic", "kind_of_order_is_decided_in_this_method": true, "net_moment_μB_per_formula_unit": 0.0, "site_moments_μB": {"Pu": [4.87, -4.87], "Se": [0.03, -0.03, 0.0]}, "with_spin_orbit": {"sizes_of_spin_moments_μB": {"Pu": 4.67}}, "without_it_on_the_same_k_points": {"sizes_of_spin_moments_μB": {"Pu": 4.87}}, "list_of_orders_from_another_structure_or_filling": [{"order": "the ground state's order (spins opposed in 2/3 of the Pu–Pu pairs at 4.02 Å and all at 6.82 Å)", "energy_meV_per_magnetic_atom": -60}, {"order": "spins opposed in 2/3 of the Pu–Pu pairs at 4.02 Å and none at 6.82 Å", "energy_meV_per_magnetic_atom": -59}, {"order": "spins opposed in 1/3 of the Pu–Pu pairs at 4.02 Å and all at 6.82 Å", "energy_meV_per_magnetic_atom": -56}, {"order": "spins opposed in 1/3 of the Pu–Pu pairs at 4.02 Å and none at 6.82 Å", "energy_meV_per_magnetic_atom": -53}, {"order": "parallel spins", "energy_meV_per_magnetic_atom": 0}, {"order": "spins opposed in all of the Pu–Pu pairs at 4.02 Å and none at 6.82 Å", "energy_meV_per_magnetic_atom": 136}]}, "ground_state": {"method": "r²SCAN", "program": "dft", "energy_above_hull_meV_per_atom": 11}, "notes_on_the_results": {"notes": ["By their coarse meshes of k-points, the list's energies can be several meV off.", "Spins are opposed in 2/3 of the Pu–Pu pairs at 4.05 Å. The spins form alternating (011) layers, 1.9 Å apart.", "This is the lowest state found from 12 collinear starts. The list's distances and energies, per Pu, are from rougher runs with fewer k-points, on the structure to which parallel spins first relaxed. With the two compared states relaxed and with the full k-points, this state lies 4.7 meV per Pu below parallel spins. The list leaves out further states, from +9.4 up.", "The starting structure's symmetry leaves electrons in a partly filled degenerate level, which this order's lower symmetry splits. Parallel spins weren't found with the same distortion, so the small difference between the two may hold more than a coupling of the spins.", "Spin–orbit coupling, which the search of orders leaves out, splits an f shell's levels by itself, so the real crystal may gain nothing by distorting.", "In its magnetic order, a distortion strains the crystal by up to 0.9% and shifts atoms by up to 0.07 Å, which is averaged out in the structure that is given.", "The list is from before parallel spins gained 76 meV per Pu, so its differences hold much of that gain, and aren't couplings of the spins.", "The ground state's band edges weren't searched for again with spin–orbit coupling, so its gap with that may be too wide."]}}